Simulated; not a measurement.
{"formula": "BiTiSe2", "space_group": "P2/c", "property": "electric field gradients and quadrupole couplings", "method": {"name": "r²SCAN", "program": "dft", "known_error": "In our tests on 74 crystals, none a known magnet or with a U, 83 quadrupole couplings lay typically 10% from the measured ones, but small ones can be far off, and in four salts with nearly degenerate d orbitals Fe's Mössbauer splittings were mostly 1.6 to 3 times too large."}, "notes": ["The gradients are for atoms at rest. Vzz is the tensor's principal value of largest size. A coupling is the size of eQVzz/h, for the isotope's tabulated quadrupole moment Q (Stone, IAEA, INDC(NDS)-0833, 2021, and for Bi arXiv:2503.19488). The gradients are calculated with harder PAW data than usual, which can change the gradients at elements other than Bi by about a tenth.", "Spin–orbit coupling is left out, which can move the gradients at and beside Bi. In our tests it moved some heavy elements' by next to nothing, and Bi's in Bi₂Se₃ by over half."], "caution": "Some of these results are doubtful; see the notes after them.", "values": {"sites": {"Bi": {"Vzz_1e21_V_per_m2": 70.9, "asymmetry": 0.06, "Vzz_axis": "towards a neighbouring Se", "isotope": "209Bi", "quadrupole_coupling_size_MHz": 724, "highest_NQR_line_MHz": 121}, "Ti": {"Vzz_1e21_V_per_m2": -3.11, "asymmetry": 0.05, "isotope": "49Ti", "quadrupole_coupling_size_MHz": 18.5, "highest_NQR_line_MHz": 3.97}, "Se": {"Vzz_1e21_V_per_m2": 11.2, "asymmetry": 0.04}}}, "structure": {"cell": {"a": 9.227, "b": 3.558, "c": 6.231, "beta": 103.81}, "sites": [["Bi", "2e", 0, 0.1648, 0.25], ["Ti", "2f", 0.5, 0.7477, 0.25], ["Se", "4g", 0.3303, 0.2444, 0.3576]], "relaxed_in": "r²SCAN", "starting_structure": "a calculated one from the Alexandria database"}, "ground_state": {"method": "r²SCAN", "program": "dft", "energy_above_hull_meV_per_atom": 70, "magnetic_order": "antiferromagnetic", "kind_of_order_is_decided_in_this_method": false}, "notes_on_the_results": {"notes": ["By Löwdin's projections, Bi's p orbital along the axis of Vzz holds 0.74 electrons, and the two across it 1.06 each on average. These counts move charge from anions to cations, so they compare only between sites with like neighbours, and to about 0.03 electron. In our tests such counts followed large changes of a gradient, but not always those of about 10%.", "At Ti and Se, a coarser mesh of k-points may change the gradient by up to a quarter, or by 0.04 × 10²¹ V/m² where it is small.", "The gradients are those of the magnetic state, whose order, uneven filling of the orbitals or slight distortion can give a site a gradient or an asymmetry that the structure's symmetry forbids. Where it makes a site's atoms differ, the largest is given. Vzz runs from +10.0 to +11.2 at Se. An NQR line leaves out the hyperfine field of that order, which would split it.", "The remaining notes are on the crystal's structure and ground state.", "The magnetic order is undecided, since the lowest states are too close to rank with confidence. DFT often gives a metal weak moments that the real one lacks, so this one's may not be real.", "In its magnetic order, a distortion strains the crystal by up to 0.5% and shifts atoms by up to 0.03 Å, which is averaged out in the structure that is given.", "The moments vanish in a run with spin–orbit coupling, so the magnetic order that is given may exist only without it."]}, "run_times": {"this_property": ["r²SCAN single point with electric field gradients (16 atoms, 504 k-points, spin-polarised, 800 eV cutoff): 7.2 min on 32 vCPUs (Intel Xeon).", "r²SCAN single point with electric field gradients (16 atoms, 240 k-points, spin-polarised, 800 eV cutoff): 4.9 min on 16 vCPUs (AMD EPYC).", "r²SCAN single point (16 atoms, 216 k-points, spin-polarised): 2.0 min on 16 vCPUs (AMD EPYC).", "Together these used 5.7 vCPU-hours."]}}